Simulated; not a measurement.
{"formula": "BaSrB12", "space_group": "Fm-3m", "property": "relaxed structure and formation energy", "method": {"name": "r²SCAN", "program": "dft", "known_error": "On alloys and other crystals with few anions or none in our tests, it missed measured formation enthalpies by 0.05 eV per atom and volumes by 1.5% on average. Its competing phases and elements may have used any of our builds. Put on one zero, their energies agreed within 0.13 meV per atom in nine of ten, but about one magnetic run in fifty ended in another state."}, "notes": ["A learned potential took the relaxation's first steps, and DFT finished it. No distortion of lower symmetry was looked for, except any that an order of spins or orbitals brings, so the crystal may be unstable against one.", "The hull is built from a list of measured and predicted phases of these elements, in the same method. Most of those were relaxed by a learned potential and then loosely by DFT, which in a few left the potential's cell as it was.", "Our list of phases has no other structure of this formula, so none was compared."], "caution": "Some of these results are doubtful; see the notes after them.", "values": {"formation_energy_eV_per_atom": -0.512, "energy_above_hull_meV_per_atom": 4, "cohesive_energy_eV_per_atom": 6.09, "band_gap_eV": 0.0, "states_at_fermi_level_per_eV_per_atom": 0.009, "unenhanced_sommerfeld_coefficient_mJ_per_K2_per_mol_of_atoms": 0.02, "density_g_per_cm3": 3.89, "volume_Å3_per_atom": 10.81, "magnetic_order": "none", "dimensions_of_bonding": 3, "is_polar": false, "nearest_neighbours_Å": {"B–B": 1.73, "Ba–B": 3.11, "Sr–B": 3.11}, "neighbours": {"Ba": "24 B at 3.11 Å", "Sr": "24 B at 3.11 Å", "B": "5 B (1 at 1.73 and 4 at 1.77 Å), 2 Ba at 3.11 Å and 2 Sr at 3.11 Å"}, "lowest_mixture_of_other_formulas": [{"formula": "SrB6", "space_group": "Pm-3m", "share_of_atoms": 0.5, "formation_energy_eV_per_atom": -0.527, "structure_is_from": "the Materials Project"}, {"formula": "BaB6", "space_group": "Pm-3m", "share_of_atoms": 0.5, "formation_energy_eV_per_atom": -0.503, "structure_is_from": "the Materials Project"}], "energy_above_that_mixture_meV_per_atom": 4}, "structure": {"cell": {"a": 8.459}, "sites": [["Ba", "4a", 0, 0, 0], ["Sr", "4b", 0.5, 0.5, 0.5], ["B", "48g", 0.1023, 0.25, 0.25]], "relaxed_in": "r²SCAN", "before_relaxation": {"source": "a calculated one from the Alexandria database", "space_group": "Fm-3m", "cell": {"a": 8.479}, "sites": [["Ba", "4a", 0, 0, 0], ["Sr", "4b", 0.5, 0.5, 0.5], ["B", "48g", 0.102, 0.25, 0.25]]}}, "notes_on_the_results": {"notes": ["The states at the Fermi level are averaged over about 0.1 eV. The mesh of k-points doesn't resolve so few, so they and the Sommerfeld coefficient are only rough.", "The formation energy is relative to bcc Ba, fcc Sr (ferromagnetic in r²SCAN, unlike the real metal; the moments lower that metal by about 8 meV per Sr atom) and α-rhombohedral B.", "The relaxed crystal is itself among the listed phases, one from Alexandria.", "No moments survive from a start with parallel spins.", "Any gap is under 0.05 eV, as the valence and conduction bands touch or nearly do. They are at most 0.03 eV apart.", "Its bands, in r²SCAN, touch or overlap only slightly, and that functional can close a real gap."]}, "run_times": {"relaxation_and_ground_state": ["The learned potential PET-MAD, first guess at the structure, which DFT may not use (14 atoms): 19 s on 4 vCPUs (AMD EPYC).", "r²SCAN single point, 4 runs (14 atoms): from 4 s (5×5×5 k-mesh, light settings) to 7 s (7×7×7 k-mesh) on 4 vCPUs (AMD EPYC), summing to 23 s.", "r²SCAN relaxation (14 atoms, 7×7×7 k-mesh, 6 steps): 7 s on 16 vCPUs (AMD EPYC).", "r²SCAN single point with band energies, 3 runs (14 atoms, 6×6×6 k-mesh): from 6 s (bands at 10 k-points) to 8 s (bands at 48 k-points) on 4 vCPUs (AMD EPYC), summing to 21 s.", "r²SCAN single point with band energies (14 atoms, 6×6×6 k-mesh, bands at 178 k-points): 8 s on 16 vCPUs (AMD EPYC).", "Together these used 8.2 vCPU-minutes."]}}